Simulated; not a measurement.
{"formula": "C10H15CaNO9P2", "space_group": "P-1", "property": "refractive index and optical absorption", "method": {"name": "r²SCAN+rVV10 by independent particles, moved to HSE06's gap, without excitons, local fields, phonons or spin–orbit coupling", "program": "dft", "known_error": "In our tests on 54 crystals with direct gaps over 1.2 eV, it missed the refractive index measured below the gap by 3% on average, while Abbe numbers were about a quarter too high, and absorption near the edge was often only half the measured."}, "notes": ["Local fields would lower the index and the absorption most for light polarised perpendicular to its layers. In our tests on four layered semiconductors, that index less the one within the layers was 0.2 to 0.6 too high, so a large birefringence may be half the real one, and a small one many times too small or of the wrong sign.", "Coordinates of k are in the reciprocal axes of the conventional cell.", "The remaining notes are on the crystal's structure and ground state.", "The gap in r²SCAN+rVV10 is typically 20 to 30% too narrow, by our tests."], "values": {"refractive_index_at_long_wavelengths": 1.66, "electronic_permittivity": 2.75, "refractive_index_at_589_nm": 1.69, "refractive_index_at_589_nm_by_polarisation": {"at 23° from b": 1.56, "at 33° from a": 1.71, "at 34° from c": 1.78}, "birefringence_at_long_wavelengths": 0.189, "birefringence_at_589_nm": 0.217, "abbe_number": 33, "onset_of_direct_absorption_at_1_per_μm_eV": 4.8, "onset_above_band_gap_eV": 0.19, "onset_of_direct_absorption_at_10_per_μm_eV": 5.04, "direct_absorption_at_589_nm_per_μm": 0, "efficiency_of_an_ideal_solar_cell_0.5_μm_thick_by_direct_absorption_percent": 0.0}, "structure": {"cell": {"a": 6.956, "b": 7.912, "c": 13.991, "alpha": 99.38, "beta": 94.17, "gamma": 101.75}, "sites": [["Ca", "2i", 0.0899, 0.248, 0.3842], ["C", "2i", 0.0251, 0.7415, 0.953], ["C", "2i", 0.0265, 0.2061, 0.9539], ["C", "2i", 0.098, 0.7926, 0.1277], ["C", "2i", 0.1132, 0.2718, 0.135], ["C", "2i", 0.2054, 0.6934, 0.9423], ["C", "2i", 0.273, 0.7343, 0.1173], ["C", "2i", 0.3279, 0.6888, 0.0242], ["C", "2i", 0.3962, 0.7092, 0.2041], ["C", "2i", 0.4223, 0.1634, 0.6312], ["C", "2i", 0.43, 0.9726, 0.7586], ["P", "2i", 0.1742, 0.2043, 0.6426], ["P", "2i", 0.427, 0.7691, 0.6722], ["O", "2i", 0.038, 0.0468, 0.6657], ["O", "2i", 0.0586, 0.2764, 0.217], ["O", "2i", 0.1211, 0.2638, 0.5495], ["O", "2i", 0.1839, 0.5604, 0.4194], ["O", "2i", 0.1918, 0.3567, 0.7326], ["O", "2i", 0.2326, 0.7165, 0.6078], ["O", "2i", 0.2976, 0.2838, 0.1177], ["O", "2i", 0.3931, 0.1807, 0.3802], ["O", "2i", 0.4492, 0.6343, 0.7378], ["N", "2i", 0.4646, 0.8731, 0.2809], ["H", "2i", 0.0552, 0.8327, 0.1993], ["H", "2i", 0.0655, 0.6083, 0.4131], ["H", "2i", 0.1654, 0.1662, 0.946], ["H", "2i", 0.2456, 0.6552, 0.8698], ["H", "2i", 0.2875, 0.4713, 0.7292], ["H", "2i", 0.2301, 0.6081, 0.4888], ["H", "2i", 0.2827, 0.9904, 0.7726], ["H", "2i", 0.3134, 0.6122, 0.2418], ["H", "2i", 0.3427, 0.912, 0.3073], ["H", "2i", 0.4086, 0.0498, 0.5732], ["H", "2i", 0.3945, 0.3129, 0.1818], ["H", "2i", 0.4659, 0.6472, 0.0155], ["H", "2i", 0.4715, 0.3332, 0.8172], ["H", "2i", 0.4845, 0.724, 0.3908], ["H", "2i", 0.5152, 0.9708, 0.8269]], "relaxed_in": "r²SCAN+rVV10", "starting_structure": "a measured one from the Crystallography Open Database"}, "ground_state": {"method": "r²SCAN+rVV10", "program": "dft", "energy_above_hull_meV_per_atom": 156, "magnetic_order": "none"}, "notes_on_the_results": {"notes": ["Every transition is moved up by 0.84 eV, which makes the least direct gap 4.63 eV, as in HSE06. That is also its band gap, to within 0.02 eV.", "The transition across r²SCAN+rVV10's least direct gap, at the zone-boundary point k = (0, 0.5, −0.5), is weak: its Kane energy 2|p|²/m is 0.02 eV, as a mean over polarisations. That is summed over the 2 transitions within about 0.03 eV of the lowest. The first transition at that point whose mean Kane energy is 1 eV or more lies 0.59 eV higher.", "Some polarisation reaches 1 per μm at 4.66 eV, and at 6.00 eV all of them do, a spread of 1.34 eV. The first polarisation lies at 31° from a and the last at 38° from b, 90° apart.", "Up to 12 eV, the mean ε₂, smoothed by 0.1 eV, has peaks of 3.9 at 5.2 eV and 2.7 at 6.2 eV.", "The onsets share the error of HSE06's gap. In our tests on crystals other than halides to which it gave 4 to 6 eV, HSE06 missed 14 measured band gaps by 0.4 eV on average, nearly always too narrow, and 28 edges of absorption by as much, either way."]}, "run_times": {"this_property": ["HSE06 single point with band energies (76 atoms, 8 k-points, bands at 4 k-points): 32 s on 32 vCPUs (AMD EPYC).", "r²SCAN+rVV10 single point with independent-particle optics (76 atoms, 24 k-points, 12-point k-mesh for the optics, 325 bands, k·p interpolation between the k-points): 60 s on 16 vCPUs (AMD EPYC).", "r²SCAN+rVV10 single point with independent-particle optics (76 atoms, 24 k-points, 1 k-point for the optics, 124 empty bands): 51 s on 16 vCPUs (AMD EPYC).", "Together these used 47 vCPU-minutes."]}}